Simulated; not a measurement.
{"formula": "WNi5Ir4", "space_group": "P-1", "property": "relaxed structure and formation energy", "method": {"name": "r²SCAN", "program": "dft", "known_error": "On magnetic metals in our tests, it missed measured formation enthalpies by 0.08 eV per atom and volumes by 2% on average. Its competing phases and elements may have used any of our builds. Put on one zero, their energies agreed within 0.13 meV per atom in nine of ten, but about one magnetic run in fifty ended in another state."}, "notes": ["A learned potential took the relaxation's first steps, and DFT finished it. No distortion of lower symmetry was looked for, except any that an order of spins or orbitals brings, so the crystal may be unstable against one.", "The values with spin–orbit coupling rest on a further run, with no atom moved and the spins started along c. All the others leave it out.", "The hull is built from a list of measured and predicted phases of these elements, in the same method. Most of those were relaxed by a learned potential and then loosely by DFT, which in a few left the potential's cell as it was.", "In our tests the cohesive energies of 22 transition metals missed by 0.4 eV per atom on average, and a compound carries its elements' errors in proportion.", "The states at the Fermi level are averaged over about 0.1 eV.", "A label such as Ni1 counts that element's sites, in the structure's order.", "The formation energy is relative to bcc W, ferromagnetic fcc Ni and fcc Ir.", "Our list of phases has no other structure of this formula, so none was compared."], "caution": "Some of these results are doubtful; see the notes after them.", "structure": {"cell": {"a": 4.476, "b": 5.177, "c": 5.925, "alpha": 77.16, "beta": 74.75, "gamma": 75.2}, "sites": [["W", "1a", 0, 0, 0], ["Ni", "1c", 0, 0.5, 0], ["Ni", "2i", 0.2036, 0.7936, 0.5971], ["Ni", "2i", 0.401, 0.6037, 0.1941], ["Ir", "2i", 0.1977, 0.3045, 0.6032], ["Ir", "2i", 0.391, 0.1092, 0.2044]], "relaxed_in": "r²SCAN", "before_relaxation": {"source": "a calculated one from the Alexandria database", "space_group": "P-1", "cell": {"a": 4.522, "b": 5.234, "c": 5.964, "alpha": 77.12, "beta": 74.81, "gamma": 74.98}, "sites": [["W", "1a", 0, 0, 0], ["Ni", "1c", 0, 0.5, 0], ["Ni", "2i", 0.2028, 0.7933, 0.5972], ["Ni", "2i", 0.4002, 0.6042, 0.1937], ["Ir", "2i", 0.1986, 0.3043, 0.602], ["Ir", "2i", 0.3928, 0.1083, 0.2044]]}}, "values": {"formation_energy_eV_per_atom": -0.05, "energy_above_hull_meV_per_atom": 101, "cohesive_energy_eV_per_atom": 6.02, "band_gap_eV": 0.0, "states_at_fermi_level_per_eV_per_atom": 0.96, "unenhanced_sommerfeld_coefficient_mJ_per_K2_per_mol_of_atoms": 2.27, "density_g_per_cm3": 16.39, "volume_Å3_per_atom": 12.63, "magnetic_order": "ferromagnetic", "kind_of_order_is_decided_in_this_method": true, "net_moment_μB_per_formula_unit": 2.66, "formation_energy_with_spin_orbit_eV_per_atom": -0.057, "band_gap_with_spin_orbit_eV": 0.0, "states_at_fermi_level_with_spin_orbit_per_eV_per_atom": 1.0, "dimensions_of_bonding": 3, "is_polar": false, "nearest_neighbours_Å": {"Ni–Ir": 2.53, "Ni–Ni": 2.59, "W–Ni": 2.59}, "neighbours": {"W": "6 Ni (2 at 2.59, 2 at 2.63 and 2 at 2.68 Å) and 6 Ir (4 at 2.60 and 2 at 2.65 Å) [cuboctahedron]", "Ni1": "6 Ni (4 at 2.59 and 2 at 2.61 Å), 2 W at 2.59 Å and 4 Ir at 2.62 Å [cuboctahedron]", "Ni2": "7 Ir at 2.53 to 2.65 Å, 4 Ni at 2.61 to 2.69 Å and 1 W at 2.68 Å [cuboctahedron]", "Ni3": "6 Ir at 2.56 to 2.64 Å, 5 Ni at 2.59 to 2.66 Å and 1 W at 2.63 Å [cuboctahedron]", "Ir1": "8 Ni at 2.53 to 2.65 Å, 1 W at 2.60 Å and 3 Ir (2 at 2.63 and 1 at 2.70 Å) [cuboctahedron]", "Ir2": "7 Ni at 2.56 to 2.62 Å, 2 W at 2.60 and 2.65 Å and 3 Ir (1 at 2.63, 1 at 2.70 and 1 at 2.74 Å) [cuboctahedron]"}, "lowest_mixture_of_other_formulas": [{"formula": "WIr3", "space_group": "P6_3/mmc", "share_of_atoms": 0.4, "formation_energy_eV_per_atom": -0.367, "structure_is_from": "the Materials Project"}, {"formula": "Ni", "share_of_atoms": 0.4}, {"formula": "NiIr", "space_group": "I4_1/amd", "share_of_atoms": 0.2, "formation_energy_eV_per_atom": -0.021, "structure_is_from": "Alexandria"}], "energy_above_that_mixture_meV_per_atom": 101}, "notes_on_the_results": {"notes": ["DFT often gives a metal weak moments that the real one lacks, so this one's may not be real."]}, "run_times": {"relaxation_and_ground_state": ["The learned potential PET-OMat, first guess at the structure, which DFT may not use (10 atoms): 6 s on 4 vCPUs (AMD EPYC).", "r²SCAN single point, 2 runs (10 atoms): 21 s (240 k-points, light settings) and 40 s (80 k-points, spin-polarised) on 4 vCPUs (Intel Xeon).", "r²SCAN single point, 14 runs (10 atoms): from 8 s (240 k-points, spin-polarised, light settings) to 55 s (693 k-points, spin-polarised) on 16 vCPUs, summing to 5.3 min.", "r²SCAN relaxation, 2 runs (10 atoms, 324 k-points, 5 steps): 20 s (spin-polarised) and 21 s on 16 vCPUs.", "r²SCAN single point with band energies, 2 runs (10 atoms, 693 k-points, bands at 437 k-points, spin-polarised): 44 to 59 s each on 16 vCPUs (Intel Xeon).", "r²SCAN single point with density of states (10 atoms, 175 k-points, 1,400-point k-mesh for the density of states, spin-polarised): 16 s on 16 vCPUs (AMD EPYC).", "r²SCAN+SOC single point with density of states (10 atoms, 175 k-points, 1,400-point k-mesh for the density of states): 7.5 min on 16 vCPUs (Intel Xeon).", "Together these used 4.2 vCPU-hours."]}}